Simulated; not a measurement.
{"formula": "Eu2IrGa3", "space_group": "P6_3/mmc", "property": "Mössbauer parameters", "of": {"nucleus": "151Eu"}, "method": {"name": "r²SCAN", "program": "dft", "known_error": "In our tests its isomer shifts missed 26 measured ones by 1.3 mm/s on average, of a range of 14."}, "notes": ["The parameters are for atoms at rest. Velocities are for the γ ray of 21.54 keV. The coupling is eQVzz, for the ground level's tabulated quadrupole moment Q of +903 mb (Stone, IAEA, INDC(NDS)-0833, 2021).", "The isomer shift is against EuF₃, from the density at the nucleus by a straight line that is fitted to the measured shifts of 26 sites. It spreads the shifts of Eu(II) about half as widely again as they are measured. For Eu(III) it has held only in oxides and a fluoride. Beside Cl and Br, r²SCAN left that ion partly divalent, and its shift 4 mm/s too low. We haven't compared this nucleus's calculated couplings with measured ones.", "Spin–orbit coupling is left out, which can move the gradients at and beside Eu and Ir. In our tests it moved some heavy elements' by next to nothing, and Bi's in Bi₂Se₃ by over half.", "The gradients are those of the magnetic state, whose order, uneven filling of the orbitals or slight distortion can give a site a gradient or an asymmetry that the structure's symmetry forbids.", "In a metal, Eu that is really trivalent or of intermediate valence can come out too nearly divalent, with a shift that is several mm/s too low.", "The remaining notes are on the crystal's structure and ground state.", "r²SCAN puts Eu's filled 4f levels too high, which narrows the gap of a compound of divalent Eu or closes it, and its volume can be 5% too small.", "r²SCAN can choose the wrong magnetic order in a metal."], "caution": "The crystal's structure or ground state is in some doubt; see the notes after the results.", "values": {"sites": {"Eu": {"isomer_shift_mm_per_s": -6.4, "quadrupole_coupling_mm_per_s": 14.48, "Vzz_1e21_V_per_m2": 11.5, "asymmetry": 0.05, "Vzz_axis": "along c (towards a neighbouring Eu)"}}}, "structure": {"cell": {"a": 5.634, "c": 8.651}, "sites": [["Eu", "4f", "1/3", "2/3", 0.0526], ["Ir", "2a", 0, 0, 0], ["Ga", "6h", 0.8406, 0.6812, 0.25]], "relaxed_in": "r²SCAN", "starting_structure": "a measured one from the Crystallography Open Database"}, "ground_state": {"method": "r²SCAN", "program": "dft", "energy_above_hull_meV_per_atom": 0, "magnetic_order": "antiferromagnetic", "kind_of_order_is_decided_in_this_method": false}, "notes_on_the_results": {"notes": ["No hyperfine field is given, since in our tests at Eu and Gd its contact part was 3 to 8 times the whole measured field.", "The remaining notes are on the crystal's structure and ground state.", "The magnetic order is undecided, since the lowest states are too close to rank with confidence.", "Spin–orbit coupling takes the ground state's density of states at the Fermi level from 0.81 to 0.99 per eV per atom. So large a change may come from a sharp peak, and is then unreliable."]}, "run_times": {"this_property": ["r²SCAN single point with electric field gradients, 2 runs (24 atoms, spin-polarised): 1.8 min (200 k-points) and 3.6 min (400 k-points) on 16 vCPUs (AMD EPYC)."]}}